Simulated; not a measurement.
{"formula": "SrNiF4", "space_group": "I4/mcm", "property": "band gap", "method": {"name": "HSE06, without phonons or spin–orbit coupling", "program": "dft", "known_error": "In our tests on 44 magnetic insulators of 3d metals, HSE06 missed the measured gap, mostly an edge of absorption, by 0.7 eV on average, and was usually too wide."}, "notes": ["The least direct gap is taken within one spin.", "Excitations within a partly filled d shell can absorb light far below this gap.", "Coordinates of k are in the reciprocal axes of the conventional cell.", "The remaining notes are on the crystal's structure and ground state.", "r²SCAN+U can choose the wrong magnetic order, or give one to a crystal that really has none."], "caution": "The crystal's structure or ground state is in some doubt; see the notes after the results.", "structure": {"cell": {"a": 5.582, "c": 10.832}, "sites": [["Sr", "4a", 0, 0, 0.25], ["Ni", "4d", 0, 0.5, 0], ["F", "16l", 0.1818, 0.6818, 0.1213]], "relaxed_in": "r²SCAN+U (U = 2.4 eV on Ni)", "starting_structure": "a calculated one from the Alexandria database"}, "values": {"band_gap_eV": 4.94, "gap_type": "between opposite spins", "valence_top_at": "zone-boundary point k = (0.5, 0.5, 0)", "conduction_bottom_at": "Γ", "least_direct_gap_eV": 5.03, "least_direct_gap_at": "Γ", "sizes_of_the_largest_moments_within_atomic_spheres_μB": {"Ni": 1.74}}, "ground_state": {"method": "r²SCAN+U", "program": "dft", "energy_above_hull_meV_per_atom": 107, "band_gap_eV": 3.63, "magnetic_order": "ferromagnetic", "kind_of_order_is_decided_in_this_method": false}, "notes_on_the_results": {"notes": ["The valence top is in the majority spin, and the conduction bottom in the other.", "The remaining notes are on the crystal's structure and ground state.", "Another structure of this formula, one from the Materials Project in space group Cmc2_1, lies 93 meV per atom below the crystal.", "The magnetic order is undecided, since the lowest states are too close to rank with confidence.", "The gap depends on the order: in r²SCAN+U and on the same k-points, another state, with opposed spins and no net moment, has a gap that is 0.16 eV wider."]}, "run_times": {"this_property": ["HSE06 single point with band energies (12 atoms, 32 k-points, bands at 3 k-points, spin-polarised): 29 s on 16 vCPUs (Intel Xeon)."]}}